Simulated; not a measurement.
{"material": "Nb₂Se₃ on Si(001)", "family": "metallic compounds on silicon and germanium", "design": {"semiconductor": "Si", "face": "(001)", "contact": "Nb2Se3"}, "name": "Nb₂Se₃ on Si(001)", "semiconductor": "Si", "semiconductor_face": "(001)", "contact": "Nb2Se3", "contact_structure": "relaxed from COD 2107255", "contact_space_group": "P2_1/m", "spin": "none, so any magnetic order is left out", "terminating_element": null, "segregated_element": null, "method": "Periodic cells of alternating semiconductor and contact, each with two interfaces and its own orientation of the contact, which takes the strain. The learned potential PET-MAD chose each cell's endings and arrangement. Our DFT code then relaxed all but the semiconductor's middle in r²SCAN (PAW, 480 eV). A barrier joins r²SCAN's Fermi level to the bulk's HSE06 band edges through the electrostatic potential in that middle, with spin–orbit coupling in the valence edge. It and the interface energy are means of the cell's two interfaces. The interface energy is against the bulk semiconductor and the strained contact, whose strain energy is the learned potential's, at the chemical potentials given, which are in the middle of any range that is left free, and against the pure element for any added atoms. That with no reservoir has each cell at the potentials that favour it least, of those that the two crystals allow. A relaxation has settled once its forces are under 0.12 eV/Å and the next step promises under 0.03 eV, or once they are under 0.35 eV/Å and two steps have gained under 0.03 eV.", "check_against_measurements": {"summary": "This method failed its comparison with measurements on such contacts. Against published barriers of 12 compound contacts on Si and Ge, half of them sputtered nitrides and most with one reading, it was 0.30 eV off (root mean square). The difference between two contacts was 0.36 eV off, which is worse than the 0.26 eV of predicting none, and had the right sign in only 7 of 18 pairs that differ by 0.2 eV or more. Three of the nitrides, including the worst miss, had an amorphous layer at the interface, which the calculation lacks, but it fails without them too. SiGe and interface energies are unchecked. So these values are this method's, and aren't known to be a real contact's.", "properties": {}}, "notes": ["with one cell, the barrier is that of the arrangement found, and another search could give a different one", "every interface is clean and at 0 K; the search lets the outer 3 to 4 Å of each crystal mix, which for a reactive metal can take up most or all of the contact, as that may be only 11 Å thick", "the search is short and can miss the lowest arrangement, and the barriers have no image lowering or band bending", "the k-mesh is shifted to leave out the zone's centre, so states at a band's very edge aren't sampled; a negative barrier means that the Fermi level lies in the band, and its size is rough", "VASP supplied the band edges' small steps from the k-mesh to the true extrema, and the spin–orbit shift"], "caution": "Some of these results are doubtful; see the notes after them.", "electron_barrier_eV": 0.46, "hole_barrier_eV": 0.66, "hse06_band_gap_eV": 1.12, "interface_energy_J_per_m2": 2.84, "interface_energy_with_no_reservoir_J_per_m2": 3.52, "values_are": "means over the cells", "cells_without_a_result": 0, "barrier_standard_error_eV": 0.14, "barrier_standard_error_is": "from the 0.14 eV by which such a contact's cells usually scatter", "chemical_potentials_against_the_elements_eV": {"Si": 0.0, "Nb": -1.25, "Se": -0.83}, "cells": [{"contact_face": "(001)", "contact_strains_percent": [4.2, -0.8], "area_angstrom2": 118.4, "formula": "Nb40Se72Si135", "electron_barrier_eV": 0.46, "hole_barrier_eV": 0.66, "interface_energy_J_per_m2": 2.84, "rough_electron_barriers_at_the_semiconductors_upper_and_lower_faces_from_the_field_in_its_middle_eV": [0.39, 0.54], "k_mesh": [4, 2, 1], "largest_force_eV_per_angstrom": 0.139, "relaxation_settled": false, "thickest_mixed_layer_angstrom": 0.1, "contact_atoms": 112, "contact_atoms_over_3.6_angstrom_from_the_semiconductors": 93, "structure_from_the_learned_potential": {"lattice_angstrom": [[7.693, 0.0, 0.0], [0.0, 15.386, 0.0], [-0.333, -0.685, 44.312]], "species": ["Se", "Se", "Se", "Se", "Se", "Se", "Se", "Se", "Se", "Se", "Se", "Se", "Se", "Se", "Se", "Nb", "Nb", "Nb", "Nb", "Nb", "Se", "Se", "Se", "Se", "Si", "Si", "Si", "Si", "Se", "Si", "Si", "Si", "Si", "Si", "Si", "Si", "Si", "Si", "Si", "Si", "Si", "Si", "Si", "Si", "Si", "Si", "Si", "Si", "Si", "Si", "Si", "Si", "Si", "Si", "Si", "Si", "Si", "Si", "Si", "Si", "Si", "Si", "Si", "Si", "Si", "Si", "Si", "Si", "Si", "Si", "Si", "Si", "Si", "Si", "Si", "Si", "Si", "Si", "Si", "Si", "Si", "Si", "Si", "Si", "Si", "Si", "Si", "Si", "Si", "Si", "Si", "Si", "Si", "Si", "Si", "Si", "Si", "Si", "Si", "Si", "Si", "Si", "Si", "Si", "Si", "Si", "Si", "Si", "Si", "Si", "Si", "Si", "Si", "Si", "Si", "Si", "Si", "Si", "Si", "Si", "Si", "Si", "Si", "Si", "Si", "Si", "Si", "Si", "Si", "Si", "Si", "Si", "Si", "Si", "Si", "Si", "Si", "Si", "Si", "Si", "Si", "Si", "Si", "Si", "Si", "Si", "Si", "Si", "Si", "Si", "Si", "Si", "Si", "Si", "Si", "Si", "Si", "Si", "Si", "Si", "Se", "Se", "Se", "Se", "Se", "Se", "Se", "Se", "Nb", "Nb", "Nb", "Nb", "Se", "Se", "Se", "Se", "Se", "Nb", "Se", "Se", "Se", "Nb", "Nb", "Nb", "Nb", "Nb", "Nb", "Nb", "Nb", "Nb", "Nb", "Se", "Se", "Se", "Se", "Se", "Se", "Se", "Se", "Se", "Se", "Se", "Se", "Se", "Se", "Se", "Se", "Nb", "Nb", "Nb", "Nb", "Nb", "Se", "Se", "Se", "Se", "Se", "Se", "Se", "Se", "Se", "Se", "Nb", "Nb", "Nb", "Nb", "Nb", "Se", "Se", "Se", "Se", "Se", "Se", "Se", "Se", "Se", "Se", "Nb", "Nb", "Nb", "Nb", "Nb", "Nb", "Nb", "Nb", "Nb", "Nb"], "cartesian_positions_angstrom": [[2.986, 15.071, -19.046], [2.489, 12.275, -17.687], [2.706, 2.871, -17.797], [9.454, 8.46, -17.567], [5.212, 5.87, -15.094], [3.909, 8.429, -14.733], [0.655, 11.716, -14.849], [8.011, 15.104, -14.928], [6.528, 3.024, -14.783], [5.302, 11.87, -13.518], [8.92, 5.97, -14.053], [3.548, 14.875, -13.539], [6.879, 8.457, -13.696], [2.06, 2.628, -13.245], [2.435, 10.206, -12.274], [3.441, 4.74, -13.594], [4.689, 1.871, -13.248], [6.081, 14.45, -13.417], [7.602, 10.687, -12.634], [1.049, 8.122, -11.975], [3.621, 7.044, -12.0], [7.979, 13.282, -11.97], [6.939, 1.154, -12.138], [4.723, 3.902, -11.362], [7.646, 9.803, -10.254], [3.858, 12.954, -10.262], [3.67, 10.538, -10.048], [3.896, 5.738, -10.154], [7.81, 5.904, -10.327], [3.984, 1.735, -10.481], [7.618, 0.992, -9.928], [7.713, 13.978, -9.836], [1.798, 9.772, -8.854], [2.034, 13.433, -8.79], [1.973, 1.854, -9.099], [5.862, 5.896, -8.86], [5.677, 9.691, -9.003], [5.683, 13.4, -8.782], [5.716, 1.787, -8.816], [1.928, 5.767, -8.833], [1.952, 7.756, -7.551], [1.867, 11.577, -7.365], [1.891, 3.763, -7.601], [5.749, 7.807, -7.531], [1.968, 15.403, -7.508], [5.815, 3.852, -7.6], [5.772, 11.494, -7.455], [5.665, 15.323, -7.41], [3.854, 11.52, -6.099], [3.795, 0.013, -6.061], [3.866, 3.835, -6.208], [3.843, 7.69, -6.134], [-0.032, 11.534, -6.068], [-0.02, -0.007, -6.156], [0.002, 3.831, -6.16], [0.008, 7.723, -6.15], [3.846, 13.462, -4.76], [3.846, 1.923, -4.76], [3.846, 5.77, -4.76], [3.846, 9.616, -4.76], [0.0, 13.462, -4.76], [0.0, 1.923, -4.76], [0.0, 5.77, -4.76], [0.0, 9.616, -4.76], [5.77, 9.616, -3.4], [5.77, 13.462, -3.4], [5.77, 1.923, -3.4], [5.77, 5.77, -3.4], [1.923, 9.616, -3.4], [1.923, 13.462, -3.4], [1.923, 1.923, -3.4], [1.923, 5.77, -3.4], [5.77, 11.539, -2.04], [5.77, 15.386, -2.04], [5.77, 3.846, -2.04], [5.77, 7.693, -2.04], [1.923, 11.539, -2.04], [1.923, 15.386, -2.04], [1.923, 3.846, -2.04], [1.923, 7.693, -2.04], [0.0, 7.693, -0.68], [0.0, 11.539, -0.68], [0.0, 0.0, -0.68], [0.0, 3.846, -0.68], [3.846, 7.693, -0.68], [3.846, 11.539, -0.68], [3.846, 0.0, -0.68], [3.846, 3.846, -0.68], [0.0, 9.616, 0.68], [0.0, 13.462, 0.68], [0.0, 1.923, 0.68], [0.0, 5.77, 0.68], [3.846, 9.616, 0.68], [3.846, 13.462, 0.68], [3.846, 1.923, 0.68], [3.846, 5.77, 0.68], [1.923, 5.77, 2.04], [1.923, 9.616, 2.04], [1.923, 13.462, 2.04], [1.923, 1.923, 2.04], [5.77, 5.77, 2.04], [5.77, 9.616, 2.04], [5.77, 13.462, 2.04], [5.77, 1.923, 2.04], [1.923, 7.693, 3.4], [1.923, 11.539, 3.4], [1.923, 15.386, 3.4], [1.923, 3.846, 3.4], [5.77, 7.693, 3.4], [5.77, 11.539, 3.4], [5.77, 15.386, 3.4], [5.77, 3.846, 3.4], [3.846, 3.846, 4.76], [3.846, 7.693, 4.76], [3.846, 11.539, 4.76], [3.846, 0.0, 4.76], [0.0, 3.846, 4.76], [0.0, 7.693, 4.76], [0.0, 11.539, 4.76], [0.0, 0.0, 4.76], [3.886, 5.759, 6.145], [3.859, 9.622, 6.129], [3.818, 13.441, 6.109], [3.821, 1.941, 6.09], [7.694, 5.771, 6.142], [7.71, 9.618, 6.126], [7.646, 13.461, 6.119], [0.018, 1.928, 6.12], [5.745, 1.99, 7.402], [1.884, 13.461, 7.451], [1.941, 1.902, 7.499], [1.946, 5.748, 7.464], [5.718, 13.395, 7.486], [5.792, 9.602, 7.487], [1.938, 9.66, 7.494], [5.798, 5.78, 7.566], [5.629, 0.05, 8.645], [1.971, 7.685, 8.789], [1.946, 3.83, 8.858], [1.9, 15.345, 8.848], [1.9, 11.61, 8.883], [5.831, 3.809, 8.915], [5.803, 7.741, 8.932], [5.789, 11.453, 8.928], [7.507, 15.309, 9.94], [0.111, 7.704, 10.205], [0.088, 3.637, 10.299], [3.864, 3.847, 10.239], [3.853, -0.028, 10.193], [3.824, 7.816, 10.253], [3.821, 11.572, 10.246], [7.726, 11.455, 10.363], [7.116, 13.503, 11.342], [0.13, 1.499, 11.611], [0.076, 5.694, 11.409], [3.778, 5.852, 11.512], [4.65, 13.491, 11.41], [3.174, 9.711, 11.528], [3.9, 1.891, 11.552], [0.73, 9.504, 11.612], [0.756, 14.755, 12.896], [5.837, 5.8, 12.759], [5.821, 1.813, 12.829], [1.845, 5.741, 12.95], [4.672, 10.396, 13.263], [2.568, 2.054, 13.46], [4.429, 13.932, 13.645], [7.963, 9.07, 13.888], [2.597, 15.187, 15.048], [7.285, 6.737, 14.976], [4.129, 12.019, 15.362], [5.748, 9.319, 15.345], [1.844, 12.908, 16.112], [4.915, 6.992, 15.891], [3.311, 9.783, 16.336], [6.919, 4.029, 15.342], [8.163, 0.594, 16.268], [4.65, 2.794, 15.04], [1.442, 7.12, 16.692], [5.934, 13.075, 16.87], [7.564, 10.132, 17.027], [6.572, 2.345, 17.437], [0.656, 13.954, 18.255], [5.252, 4.793, 17.284], [2.445, 8.529, 18.736], [1.134, 11.036, 19.271], [8.225, 4.836, 17.388], [2.565, 1.788, 17.238], [6.768, 7.674, 17.651], [5.168, 10.745, 17.774], [3.622, 14.148, 17.573], [2.882, 4.172, 16.17], [4.745, 0.683, 16.32], [4.548, 2.955, 19.042], [5.035, 14.773, 20.08], [2.306, 6.21, 20.163], [0.222, 8.668, 20.075], [6.484, 11.768, 20.022], [0.903, 2.999, 19.017], [2.336, 15.578, 19.24], [5.551, 6.796, 21.285], [4.865, 8.594, 19.241], [3.473, 12.128, 19.155], [1.28, 13.281, 20.795], [2.799, 9.949, 21.103], [6.937, 0.646, 19.446], [6.572, 5.656, 19.278], [5.445, 1.321, 21.734], [6.583, 13.669, 21.979], [3.721, 5.418, 22.102], [1.713, 7.772, 22.225], [0.413, 10.818, 21.95], [1.726, 3.785, 22.976], [3.201, 0.931, 22.755], [-0.14, 6.519, 23.455], [5.934, 9.807, 23.08], [4.306, 12.87, 22.838], [5.642, 3.731, 22.796], [7.33, 0.513, 23.115], [3.75, 7.298, 23.762], [1.895, 9.784, 23.93], [0.74, 12.778, 23.617], [2.064, 5.648, 24.639], [3.75, 3.059, 24.297], [-0.14, 8.695, 24.663], [6.187, 12.116, 24.351], [5.023, 15.046, 24.094], [0.415, 4.751, 26.693], [0.299, 1.054, 27.433], [5.775, 7.864, 26.608], [4.743, 11.43, 26.462], [3.527, 14.504, 27.386], [4.096, 4.982, 26.118], [5.441, 1.752, 25.928], [3.088, 9.886, 28.289], [-0.206, 10.71, 26.37], [6.691, 14.124, 26.025], [1.108, 3.196, 28.651], [2.59, 16.234, 28.884], [7.359, 6.699, 28.316], [5.858, 9.864, 28.354], [3.811, 12.418, 28.814], [2.517, 5.803, 28.123], [4.21, 3.034, 28.004], [1.186, 8.617, 29.573], [6.345, 12.616, 28.129], [5.649, 15.577, 28.226]]}, "structure_relaxed_in_r2scan": {"lattice_angstrom": [[7.693, 0.0, 0.0], [0.0, 15.386, 0.0], [-0.653, -1.378, 44.491]], "species": ["Se", "Se", "Se", "Se", "Se", "Se", "Se", "Se", "Se", "Se", "Se", "Se", "Se", "Se", "Se", "Nb", "Nb", "Nb", "Nb", "Nb", "Se", "Se", "Se", "Se", "Si", "Si", "Si", "Si", "Se", "Si", "Si", "Si", "Si", "Si", "Si", "Si", "Si", "Si", "Si", "Si", "Si", "Si", "Si", "Si", "Si", "Si", "Si", "Si", "Si", "Si", "Si", "Si", "Si", "Si", "Si", "Si", "Si", "Si", "Si", "Si", "Si", "Si", "Si", "Si", "Si", "Si", "Si", "Si", "Si", "Si", "Si", "Si", "Si", "Si", "Si", "Si", "Si", "Si", "Si", "Si", "Si", "Si", "Si", "Si", "Si", "Si", "Si", "Si", "Si", "Si", "Si", "Si", "Si", "Si", "Si", "Si", "Si", "Si", "Si", "Si", "Si", "Si", "Si", "Si", "Si", "Si", "Si", "Si", "Si", "Si", "Si", "Si", "Si", "Si", "Si", "Si", "Si", "Si", "Si", "Si", "Si", "Si", "Si", "Si", "Si", "Si", "Si", "Si", "Si", "Si", "Si", "Si", "Si", "Si", "Si", "Si", "Si", "Si", "Si", "Si", "Si", "Si", "Si", "Si", "Si", "Si", "Si", "Si", "Si", "Si", "Si", "Si", "Si", "Si", "Si", "Si", "Si", "Si", "Si", "Si", "Se", "Se", "Se", "Se", "Se", "Se", "Se", "Se", "Nb", "Nb", "Nb", "Nb", "Se", "Se", "Se", "Se", "Se", "Nb", "Se", "Se", "Se", "Nb", "Nb", "Nb", "Nb", "Nb", "Nb", "Nb", "Nb", "Nb", "Nb", "Se", "Se", "Se", "Se", "Se", "Se", "Se", "Se", "Se", "Se", "Se", "Se", "Se", "Se", "Se", "Se", "Nb", "Nb", "Nb", "Nb", "Nb", "Se", "Se", "Se", "Se", "Se", "Se", "Se", "Se", "Se", "Se", "Nb", "Nb", "Nb", "Nb", "Nb", "Se", "Se", "Se", "Se", "Se", "Se", "Se", "Se", "Se", "Se", "Nb", "Nb", "Nb", "Nb", "Nb", "Nb", "Nb", "Nb", "Nb", "Nb"], "cartesian_positions_angstrom": [[3.335, 15.09, -19.233], [2.888, 12.349, -17.669], [2.776, 2.83, -17.878], [9.679, 8.465, -17.683], [5.213, 5.736, -15.056], [3.845, 8.307, -14.735], [0.762, 11.793, -14.808], [8.098, 15.011, -14.848], [6.577, 2.936, -14.796], [5.347, 11.874, -13.396], [8.914, 5.99, -14.228], [3.597, 14.807, -13.633], [6.827, 8.595, -13.855], [2.136, 2.563, -13.294], [2.495, 10.17, -12.217], [3.38, 4.741, -13.62], [4.748, 1.785, -13.23], [6.149, 14.459, -13.349], [7.657, 10.749, -12.595], [0.953, 8.143, -12.043], [3.545, 7.01, -11.961], [8.07, 13.318, -11.937], [7.075, 1.2, -12.165], [4.714, 3.866, -11.389], [7.715, 9.823, -10.208], [3.864, 13.012, -10.273], [3.693, 10.593, -10.04], [3.877, 5.704, -10.145], [7.771, 5.836, -10.353], [3.993, 1.68, -10.49], [7.619, 1.008, -9.917], [7.713, 13.988, -9.783], [1.868, 9.754, -8.795], [2.054, 13.441, -8.768], [2.005, 1.844, -9.076], [5.861, 5.83, -8.837], [5.702, 9.705, -8.995], [5.665, 13.441, -8.787], [5.7, 1.803, -8.837], [1.9, 5.745, -8.821], [1.956, 7.747, -7.53], [1.881, 11.587, -7.357], [1.892, 3.74, -7.58], [5.767, 7.793, -7.55], [2.018, 15.415, -7.503], [5.801, 3.804, -7.55], [5.771, 11.526, -7.473], [5.691, 15.344, -7.398], [3.854, 11.535, -6.101], [3.827, 0.008, -6.043], [3.838, 3.849, -6.184], [3.863, 7.688, -6.139], [-0.042, 11.536, -6.069], [0.024, -0.001, -6.158], [0.009, 3.832, -6.142], [0.007, 7.714, -6.159], [3.846, 13.462, -4.76], [3.846, 1.923, -4.76], [3.846, 5.77, -4.76], [3.846, 9.616, -4.76], [0.0, 13.462, -4.76], [0.0, 1.923, -4.76], [0.0, 5.77, -4.76], [0.0, 9.616, -4.76], [5.77, 9.616, -3.4], [5.77, 13.462, -3.4], [5.77, 1.923, -3.4], [5.77, 5.77, -3.4], [1.923, 9.616, -3.4], [1.923, 13.462, -3.4], [1.923, 1.923, -3.4], [1.923, 5.77, -3.4], [5.77, 11.539, -2.04], [5.77, 15.386, -2.04], [5.77, 3.846, -2.04], [5.77, 7.693, -2.04], [1.923, 11.539, -2.04], [1.923, 15.386, -2.04], [1.923, 3.846, -2.04], [1.923, 7.693, -2.04], [0.0, 7.693, -0.68], [0.0, 11.539, -0.68], [0.0, 0.0, -0.68], [0.0, 3.846, -0.68], [3.846, 7.693, -0.68], [3.846, 11.539, -0.68], [3.846, 0.0, -0.68], [3.846, 3.846, -0.68], [0.0, 9.616, 0.68], [0.0, 13.462, 0.68], [0.0, 1.923, 0.68], [0.0, 5.77, 0.68], [3.846, 9.616, 0.68], [3.846, 13.462, 0.68], [3.846, 1.923, 0.68], [3.846, 5.77, 0.68], [1.923, 5.77, 2.04], [1.923, 9.616, 2.04], [1.923, 13.462, 2.04], [1.923, 1.923, 2.04], [5.77, 5.77, 2.04], [5.77, 9.616, 2.04], [5.77, 13.462, 2.04], [5.77, 1.923, 2.04], [1.923, 7.693, 3.4], [1.923, 11.539, 3.4], [1.923, 15.386, 3.4], [1.923, 3.846, 3.4], [5.77, 7.693, 3.4], [5.77, 11.539, 3.4], [5.77, 15.386, 3.4], [5.77, 3.846, 3.4], [3.846, 3.846, 4.76], [3.846, 7.693, 4.76], [3.846, 11.539, 4.76], [3.846, 0.0, 4.76], [0.0, 3.846, 4.76], [0.0, 7.693, 4.76], [0.0, 11.539, 4.76], [0.0, 0.0, 4.76], [3.858, 5.78, 6.128], [3.84, 9.621, 6.124], [3.864, 13.445, 6.134], [3.838, 1.922, 6.101], [7.678, 5.774, 6.141], [7.704, 9.616, 6.129], [7.678, 13.454, 6.117], [0.023, 1.926, 6.119], [5.762, 1.945, 7.426], [1.912, 13.455, 7.456], [1.946, 1.882, 7.5], [1.933, 5.759, 7.477], [5.781, 13.41, 7.519], [5.768, 9.594, 7.476], [1.93, 9.663, 7.508], [5.757, 5.811, 7.537], [5.802, 0.029, 8.752], [1.942, 7.703, 8.806], [1.927, 3.821, 8.832], [1.948, 15.325, 8.863], [1.914, 11.604, 8.892], [5.721, 3.847, 8.826], [5.781, 7.75, 8.942], [5.804, 11.436, 8.905], [7.671, 15.418, 10.149], [0.088, 7.788, 10.244], [-0.038, 3.743, 10.111], [3.821, 3.804, 10.254], [3.932, -0.085, 10.169], [3.795, 7.829, 10.267], [3.85, 11.563, 10.252], [7.718, 11.497, 10.344], [7.252, 13.514, 11.467], [0.253, 1.91, 11.529], [0.023, 5.723, 11.324], [3.748, 5.832, 11.479], [4.749, 13.454, 11.413], [3.208, 9.733, 11.588], [3.998, 1.794, 11.548], [0.723, 9.582, 11.706], [0.845, 13.345, 13.323], [5.807, 5.679, 12.734], [5.943, 1.562, 12.796], [1.776, 5.574, 12.908], [4.743, 10.279, 13.321], [2.638, 1.753, 13.427], [4.543, 13.865, 13.672], [8.139, 9.084, 14.013], [2.601, 14.978, 15.087], [7.354, 6.628, 14.987], [4.036, 12.086, 15.39], [5.879, 9.342, 15.492], [1.796, 12.761, 16.272], [4.941, 7.006, 15.733], [3.403, 9.782, 16.33], [6.863, 3.97, 15.22], [8.216, 0.868, 15.9], [4.673, 2.584, 14.977], [1.528, 7.022, 16.731], [5.918, 12.881, 16.98], [7.749, 10.07, 17.289], [6.377, 2.256, 17.366], [0.661, 14.457, 17.768], [5.131, 4.712, 17.058], [2.253, 8.759, 18.568], [0.9, 10.769, 19.811], [8.198, 4.771, 17.221], [2.701, 1.742, 17.1], [6.738, 7.64, 17.586], [5.252, 10.506, 17.952], [3.631, 13.868, 17.723], [2.844, 4.086, 15.882], [4.822, 0.44, 16.31], [4.419, 3.036, 18.876], [5.026, 14.417, 20.052], [2.139, 5.623, 20.351], [0.148, 8.158, 20.134], [6.116, 10.946, 20.576], [0.888, 2.88, 18.794], [2.401, 15.597, 19.15], [5.33, 6.344, 21.467], [4.637, 8.218, 19.11], [3.242, 11.791, 19.232], [0.481, 13.271, 20.024], [2.632, 9.472, 21.259], [6.786, 0.644, 19.352], [6.586, 5.487, 18.979], [5.241, 0.79, 21.971], [6.338, 13.235, 21.992], [3.613, 4.906, 22.17], [1.568, 7.201, 22.333], [0.08, 9.74, 22.358], [1.693, 3.206, 23.302], [2.96, 0.179, 22.808], [-0.308, 5.928, 23.486], [5.56, 9.021, 23.474], [4.214, 12.281, 22.97], [5.539, 3.17, 22.894], [7.231, -0.039, 23.206], [3.487, 6.559, 24.034], [1.847, 9.138, 24.162], [0.593, 12.118, 23.277], [1.706, 5.099, 24.998], [3.77, 2.044, 24.306], [-0.244, 8.035, 24.877], [6.097, 11.444, 24.409], [4.894, 14.576, 24.265], [0.076, 4.088, 26.913], [0.195, 0.169, 27.77], [5.517, 7.254, 26.742], [4.659, 10.616, 26.523], [3.262, 13.778, 27.539], [3.888, 4.243, 26.234], [5.438, 1.156, 26.083], [2.937, 9.161, 28.479], [-0.29, 10.072, 26.57], [6.597, 13.443, 26.022], [0.871, 2.44, 28.812], [2.499, 15.593, 29.012], [7.141, 6.213, 28.366], [5.722, 9.159, 28.576], [3.907, 11.709, 28.926], [2.292, 5.065, 28.169], [4.026, 2.277, 28.098], [0.903, 8.01, 29.792], [6.367, 11.946, 28.136], [5.423, 14.796, 28.335]]}}], "notes_on_the_results": {"notes": ["the relaxation of cell 1 stopped before it had settled, so those values aren't a fully relaxed interface's", "the search could add or remove atoms at the chemical potentials given, as if from a reservoir, and the interface energy includes what that gained; had the two crystals been their only source, with pure elements left over, the same cells would give 3.52 J/m², or less if those elements reacted in turn"]}, "run_times": ["structure search with the learned potential PET-MAD (247 atoms): 910 s on 16 vCPUs (AMD EPYC).", "r²SCAN relaxation in our DFT code (247 atoms): 921 s on 60 vCPUs (AMD EPYC).", "r²SCAN single point in our DFT code (247 atoms): 350 s on 60 vCPUs (AMD EPYC)."]}